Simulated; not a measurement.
{"formula": "KTlSe", "space_group": "P2_1/m", "property": "orbital make-up of the electronic states", "method": {"name": "r²SCAN+rVV10, with Löwdin's projections of the states", "program": "our DFT code", "known_error": "In our tests on 61 crystals, our DFT code and VASP agreed within 0.05 eV on a centre and 1 point on a share nine times in ten, but another choice of orbitals often changes a share by 10 to 60% of itself, and typically moves a centre by 0.1 eV, or by 0.3 for an early metal's d and 0.7 for a metal's p."}, "notes": ["Our DFT code projects the states on free atoms' orbitals, made orthogonal by Löwdin's method, and our own script averages over energy, so counts and shares are approximate.", "A shell's centre is the mean energy of the middle 80% of its filled states, over all its element's atoms, and its marks are the means around their 10% and 90% points. Its count includes its share of the bonds, so a formally empty shell has one too.", "Energies are from the valence-band top, and states are counted down to −17 eV. A shell may have gaps between its marks, so its centre is a mean and needn't be a level. Weight in a distant band can pull a mark far out, and the centre too.", "The shares of the highest filled and the lowest empty state are means over any states that are degenerate with them. Those within 0.3 eV can differ, since a flatter band nearby can outweigh that state.", "The rest of the states lies in shells that aren't named, such as most elements' outer s, or in no orbital, as between the atoms. Most metals' empty p shells aren't projected on, so their neighbours' counts and shares take in part of that weight.", "These states are calculated without spin–orbit coupling, which would split Se 4p and Tl 6p.", "The remaining notes are on the crystal's structure and ground state.", "The gap in r²SCAN+rVV10 is typically 20 to 30% too narrow, by our tests.", "With spin–orbit coupling a gap in r²SCAN+rVV10 is usually too narrow, so it needn't be nearer the real one than the gap without."], "structure": {"cell": {"a": 6.293, "b": 4.579, "c": 7.654, "beta": 113.88}, "sites": [["K", "2e", 0.2113, 0.25, 0.4018], ["Tl", "2e", 0.2161, 0.25, 0.9247], ["Se", "2e", 0.6452, 0.25, 0.2698]], "relaxed_in": "r²SCAN+rVV10", "starting_structure": "a calculated one from the Open Quantum Materials Database"}, "values": {"filled_shells": {"K 3p": {"electrons_per_atom": 6.0, "centre_eV": -13.98, "lower_mark_eV": -14.1, "upper_mark_eV": -13.9}, "Tl 6s": {"electrons_per_atom": 1.8, "centre_eV": -4.92, "lower_mark_eV": -5.9, "upper_mark_eV": -0.7}, "Tl 6p": {"electrons_per_atom": 1.2, "centre_eV": null, "lower_mark_eV": null, "upper_mark_eV": -0.7}, "Se 4p": {"electrons_per_atom": 4.9, "centre_eV": -1.5, "lower_mark_eV": -3.8, "upper_mark_eV": -0.5}}, "shares_within_0.3_eV_of_the_valence_band_top_percent": {"Se 4p": 71, "Tl 6s": 19, "Tl 6p": 6, "the rest": 4}, "shares_within_0.3_eV_of_the_conduction_band_bottom_percent": {"Tl 6p": 63, "Tl 6s": 6, "Se 4p": 5, "the rest": 26}, "shares_of_the_highest_filled_state_percent": {"Se 4p": 73, "Tl 6s": 20, "Tl 6p": 4, "the rest": 2}, "shares_of_the_lowest_empty_state_percent": {"Tl 6p": 61, "Se 4p": 3, "Tl 6s": 2, "the rest": 34}}, "ground_state": {"method": "r²SCAN+rVV10", "program": "our DFT code", "energy_above_hull_meV_per_atom": 0, "magnetic_order": "none"}, "notes_on_the_results": {"notes": ["Part of Tl 6p lies far down, among the s bands, which pull its lower mark down to −11.6 eV, and can pull its centre too, which comes out at −2.80 eV, so neither is given as a value.", "The highest energy at which K 3p holds most of the states is −13.83 eV, and the next band begins 1.55 eV above that."]}, "run_times": {"this_property": ["Our DFT code, r²SCAN+rVV10 single point with density of states (6 atoms, 120 k-points, 960-point k-mesh for the density of states): 17 s on 16 vCPUs (AMD EPYC)."]}}